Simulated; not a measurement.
{"formula": "Sm2O2Se", "space_group": "P-3m1", "property": "band gap", "method": {"name": "HSE06, without phonons or spin–orbit coupling", "program": "our DFT code", "known_error": "In our tests on six semiconductors with 4f electrons in the core, HSE06's gap was narrower than the measured one, mostly an edge of absorption, by 0.35 eV on average and by up to 0.6."}, "notes": ["Real 4f levels can lie within the gap, and absorb light below it.", "The remaining notes are on the crystal's structure and ground state.", "Sm is calculated as trivalent, with its 4f electrons held in the core, so their moment and levels are left out. Its PAW file is pslibrary's, regenerated with an added f projector that was set by agreement with VASP."], "caution": "The crystal's structure or ground state is in some doubt; see the notes after the results.", "values": {"band_gap_eV": 3.11, "gap_type": "indirect", "valence_top_at": "A", "conduction_bottom_at": "K", "least_direct_gap_eV": 3.52, "least_direct_gap_at": "Γ"}, "structure": {"cell": {"a": 3.935, "c": 6.943}, "sites": [["Sm", "2d", "1/3", "2/3", 0.2895], ["O", "2d", "1/3", "2/3", 0.6254], ["Se", "1a", 0, 0, 0]], "relaxed_in": "r²SCAN", "starting_structure": "a measured one from the Crystallography Open Database"}, "ground_state": {"method": "r²SCAN", "program": "our DFT code", "energy_above_hull_meV_per_atom": 0, "band_gap_eV": 2.5, "magnetic_order_without_4f_moments": "none"}, "notes_on_the_results": {"notes": ["The remaining notes are on the crystal's structure and ground state.", "Learned potentials relaxed some other structures of this formula and put them higher, and DFT didn't calculate them, so one may still be lower."]}, "run_times": {"this_property": ["Our DFT code, HSE06 single point (5 atoms, 144 k-points): 13 s on 16 vCPUs (AMD EPYC)."]}}